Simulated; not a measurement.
{"formula": "CaMo2O4", "space_group": "Pnma", "property": "magnetic ordering temperature, exchange couplings and magnons", "method": {"name": "r²SCAN linear response, with a classical Monte Carlo", "program": "The DFT code and UppASD 6.0.2"}, "notes": ["These values belong to the calculated collinear order, which may well not be the real one, and another order would have others.", "The spins are turned slightly, with all the electrons free to relax, and the energy is mapped on E = −Σ J e·e over pairs of unit vectors, so a positive J favours parallel spins.", "The response leaves out the U with which the crystal was relaxed.", "The model leaves out anisotropy, which can hold a collinear order against a small gain.", "The Curie–Weiss temperature is much rougher than an ordering temperature, and can have the wrong sign where couplings compete.", "A coupling's neighbours are the number of such pairs that an atom of its first site has, on average.", "With the same couplings, quantum spins S would have mean-field and Curie–Weiss temperatures (S + 1)/S times as large as these classical ones.", "An element's sites are numbered as they come in the structure.", "The remaining notes are on the crystal's structure and ground state.", "The gap in r²SCAN+U may be too narrow, but a U on Mo or W can also open a gap in a crystal that is really a metal.", "r²SCAN+U can choose the wrong magnetic order, or give one to a crystal that really has none."], "caution": "Some of these results are doubtful; see the notes after them.", "values": {"neel_temperature_K": null, "mean_field_temperature_K": null, "curie_weiss_temperature_K": -941, "model_keeps_the_order": false, "magnon_bandwidth_meV": null, "mean_spins_with_what_they_induce_μB": {"Mo1": 2.63, "Mo2": 2.61}, "chief_couplings": [{"pair": "Mo1–Mo1", "distance_Å": 3.1, "neighbours": 2, "spins": "opposed", "J_meV": -69.3}, {"pair": "Mo1–Mo1", "distance_Å": 3.25, "neighbours": 1, "spins": "opposed", "J_meV": -36.7}, {"pair": "Mo1–Mo1", "distance_Å": 3.25, "neighbours": 1, "spins": "parallel", "J_meV": -15.8}, {"pair": "Mo2–Mo2", "distance_Å": 3.1, "neighbours": 2, "spins": "opposed", "J_meV": -71.7}, {"pair": "Mo2–Mo2", "distance_Å": 3.23, "neighbours": 1, "spins": "opposed", "J_meV": -39.7}, {"pair": "Mo2–Mo2", "distance_Å": 3.23, "neighbours": 1, "spins": "parallel", "J_meV": -13.2}, {"pair": "Mo1–Mo2", "distance_Å": 3.69, "neighbours": 1, "spins": "opposed", "J_meV": -12.6}, {"pair": "Mo1–Mo2", "distance_Å": 3.69, "neighbours": 1, "spins": "parallel", "J_meV": -3.6}, {"pair": "Mo1–Mo2", "distance_Å": 3.83, "neighbours": 1, "spins": "opposed", "J_meV": -28.5}, {"pair": "Mo1–Mo2", "distance_Å": 3.83, "neighbours": 1, "spins": "parallel", "J_meV": -20.7}]}, "structure": {"cell": {"a": 9.511, "b": 3.102, "c": 11.322}, "sites": [["Ca", "4c", 0.2396, 0.25, 0.1564], ["Mo", "4c", 0.0604, 0.25, 0.3844], ["Mo", "4c", 0.0876, 0.25, 0.8985], ["O", "4c", 0.0897, 0.25, 0.5742], ["O", "4c", 0.297, 0.25, 0.8229], ["O", "4c", 0.3792, 0.25, 0.5305], ["O", "4c", 0.4722, 0.25, 0.2839]], "relaxed_in": "r²SCAN+U (U = 2.7 eV on Mo)", "starting_structure": "a calculated one from the Materials Project"}, "ground_state": {"method": "r²SCAN+U", "program": "dft", "energy_above_hull_meV_per_atom": 0, "magnetic_order": "antiferromagnetic", "kind_of_order_is_decided_in_this_method": null}, "notes_on_the_results": {"notes": ["In this calculation it is an insulator.", "All of one atom's couplings add up to: Mo1 +189, Mo2 +195 meV. In such a sum each counts as positive where it favours this order. The model fades them out between 7 and 14 Å, and each sum is of the faded ones, though the chief couplings are given whole. Pairs that the crystal's symmetry relates have different couplings in this order, which no Heisenberg model on a rigid lattice would give. One cause may be that the order strains the cell, so that the pairs' lengths differ from those listed by up to 0.03 Å. The couplings are therefore averaged for all but the magnons, and then add up to: Mo1 +150, Mo2 +152 meV. In the model, parallel spins lie 197 meV per spin above this order, with the structure held.", "Cooled in UppASD, the model ends in a spiral or canted state, 4.5 meV per spin below this order. That gain is 5.6% of the cooled state's energy. In that state the Mo1–Mo2 pairs at 3.83 Å that are parallel in this order have a mean cosine of −0.15, and the Mo1–Mo2 pairs at 3.83 Å that are opposed in this order have a mean cosine of −0.17.", "In a classical Monte Carlo (UppASD) the cooled state orders at 104 K, against 619 K in mean field. Since that state isn't the collinear order that was calculated, neither of its temperatures is given as a value. Couplings from small turns may not hold so far from the calculated order, so they suggest only that turning some spins would lower it. In two directions or three the order has next to no stiffness against a slow twist, since its couplings are weak there, or cancel. The Monte Carlo's figure then rests on what little holds the order together, and on the shape of the sample that was simulated, so it isn't given as a value. Whether and where the real crystal orders would also depend on quantum fluctuations and on the anisotropy, which is left out.", "The response is on a k-mesh of 36 points, with a smearing of 0.05 eV.", "The remaining notes are on the crystal's structure and ground state.", "Whether the kind of order is decided isn't given, since it didn't pass our checks.", "The lowest calculated mixture of competing phases rests on the fitted energy of Mo, with which that metal's compounds are usually off by 0.1 eV for each of its atoms, and seldom by over 0.3. Alloys and other metal-rich compounds of Mo are left out in r²SCAN+U, and one of them might lower the mixture.", "In its magnetic order, a distortion shifts atoms by up to 0.03 Å, which is averaged out in the structure that is given.", "A U works against bonds between atoms of Mo or W, and favours moments in their place. In this crystal, atoms of Mo or W have moments, and their polyhedra share edges or faces. Not all such neighbours really bond. But if these do, their moments, their couplings and the gap may be false, and a form with shorter bonds may be more stable. An oxide may also seem much more stable than it is: of 36 with such moments, the U lowered the energy above the hull in 28, and by over 100 meV per atom in 11."]}, "run_times": {"this_property": ["r²SCAN single point (56 atoms, 24 k-points, spin-polarised, light settings): 18 s on 16 vCPUs (AMD EPYC).", "r²SCAN single point with exchange couplings (56 atoms, 36 k-points, spin-polarised): 16 min on 16 vCPUs (Intel Xeon).", "UppASD, classical Heisenberg Monte Carlo temperature scan with the model's ground state and spin waves (16 spins and 2,220 couplings per cell, supercells of some thousands of spins): 30 min on 2 vCPUs (AMD EPYC).", "Together these used 5.2 vCPU-hours."]}}